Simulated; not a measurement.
{"formula": "Ba4PtTi2O10", "space_group": "Cmce", "property": "surface energy and band edges", "of": {"face": "(1 0 0)", "termination": "half a plane of O, with 2 O at 0.14 Å and Ba4PtTi2O4 at 1.45 Å beneath it as cut"}, "method": {"name": "r²SCAN on a slab, with HSE06 for the band edges that are marked so", "program": "dft", "known_error": "In our tests on ten faces, ionisation energies were on average 0.4 eV off in HSE06 and 0.8 in r²SCAN, and up to 1.1 and 1.7 too low (MgO), and seven faces' affinities 0.3 and 0.4 eV off on average, and up to 0.9 and 1.2; the surface energy is untested."}, "notes": ["The band edges are the crystal's own, and leave out the face's states in the gap.", "The cut leaves half of one plane on each side, and a face that ends in a whole plane can have very different values.", "The cut breaks 27.3 Ba–O (2.77 to 3.06 Å) and 2.3 Ti–O (1.91 Å) bonds per nm², for the two new faces together.", "The slab is bare and stoichiometric. A learned potential (PET-OMat) chose its cut and starting positions, from which r²SCAN relaxed it, with its middle held. A reconstruction may have been missed.", "The remaining notes are on the crystal's structure and ground state.", "In our tests on compounds of Rh, Ir, Pd, Pt or Au with oxygen or a halogen, the gap in r²SCAN was typically 30 to 50% narrower than HSE06's, which may itself be too wide.", "With spin–orbit coupling a gap in r²SCAN is usually too narrow, so it needn't be nearer the real one than the gap without."], "caution": "The crystal's structure or ground state is in some doubt; see the notes after the results.", "values": {"surface_energy_J_per_m2": 0.98, "ionisation_energy_eV": 5.13, "electron_affinity_eV": 2.7, "ionisation_energy_hse06_eV": 5.98, "electron_affinity_hse06_eV": 2.28, "gap_at_face_eV": 2.08, "filled_surface_states_above_valence_top_eV": 0.35, "tensile_surface_stress_averaged_over_directions_N_per_m": 0.4, "outer_atoms_move_out_from_slab_middle_A": {"O": -0.35}}, "structure": {"cell": {"a": 5.786, "b": 13.403, "c": 13.134}, "sites": [["Ba", "8f", 0, 0.0306, 0.3593], ["Ba", "8f", 0, 0.2346, 0.1049], ["Pt", "4a", 0, 0, 0], ["Ti", "8f", 0, 0.1368, 0.8444], ["O", "8e", 0.25, 0.3767, 0.25], ["O", "8f", 0, 0.0352, 0.151], ["O", "8f", 0, 0.2302, 0.351], ["O", "16g", 0.2251, 0.1095, 0.9615]], "relaxed_in": "r²SCAN", "starting_structure": "a calculated one from the Materials Project", "slab": {"atoms": 204, "thickness_A": 17.4, "surface_cell": {"a": 13.13, "b": 13.4, "gamma": 90.0}}}, "ground_state": {"method": "r²SCAN", "program": "dft", "energy_above_hull_meV_per_atom": 0, "magnetic_order": "none"}, "notes_on_the_results": {"notes": ["The values leave out spin–orbit coupling, which takes the crystal's gap from 2.43 to 2.32 eV, and can move both band edges.", "The remaining notes are on the crystal's structure and ground state.", "The ground state's band edges weren't searched for again with spin–orbit coupling, so its gap with that may be too wide."]}, "run_times": {"this_property": ["The learned potential PET-OMat, first guess at the structure, which DFT may not use (34 atoms): 13 s on 4 vCPUs (AMD EPYC).", "The learned potential PET-OMat, screening and relaxations of candidate slabs, 5 runs: from 10 s (at most 128 atoms) to 8.8 min (at most 128 atoms, 10 faces) on 16 vCPUs (AMD EPYC), summing to 15 min.", "r²SCAN relaxation in a fixed cell, 6 runs (cell with vacuum): from 26 s (34 atoms, 9 k-points, 7 steps) to 4.3 min (204 atoms, 4 k-points, 7 steps) on 16 vCPUs (AMD EPYC), summing to 9.2 min.", "r²SCAN single point, 7 runs: from 21 s (34 atoms, 36 k-points) to 2.7 min (204 atoms, 4 k-points, cell with vacuum) on 16 vCPUs (AMD EPYC), summing to 6.8 min.", "r²SCAN single point, 5 runs: from 30 s (34 atoms, 24 k-points) to 54 s (34 atoms, 12 k-points, cell with vacuum) on 4 vCPUs (AMD EPYC), summing to 3.2 min.", "r²SCAN single point with band energies, 3 runs (cell with vacuum): from 1.7 min (102 atoms, 8 k-points, bands at 18 k-points) to 6.9 min (204 atoms, 4 k-points, bands at 14 k-points) on 16 vCPUs (AMD EPYC), summing to 10 min.", "r²SCAN single point with band energies (34 atoms, 24 k-points, bands at 1 k-point): 27 s on 4 vCPUs (AMD EPYC).", "HSE06 single point with band energies (34 atoms, 24 k-points, bands at 1 k-point): 38 s on 32 vCPUs (AMD EPYC).", "HSE06 single point, 3 runs (cell with vacuum): from 46 s (34 atoms, 6 k-points) to 97 s (136 atoms, 1 k-point) on 16 vCPUs (AMD EPYC), summing to 3.2 min.", "Together these used 13 vCPU-hours.", "These runs were for 3 cuts of its faces together."]}}